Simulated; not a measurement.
{"material": "amorphous Ge₄₃Te₅₇", "family": "selector and phase-change alloys", "design": {"base": "Ge", "second": "Te", "second_percent": 57, "third": null, "third_percent": 0, "fourth": null, "fourth_percent": 0}, "nominal_atomic_percent": {"Ge": 43.0, "Te": 57.0}, "method": "One cell of this glass, which learned potentials quenched from the melt and DFT then relaxed. One cell's values scatter about the glass's. The melts were cooled under a load, which was chosen to bring six trial glasses near their measured densities. So fast a quench leaves more disorder than a real glass has, and the composition may really crystallise or unmix. VASP then calculated the cells in r²SCAN+rVV10 at one k-point, without spin. A cell counts as relaxed if no force is over 0.15 eV/Å. A learned potential proposes how the ions follow a strain or a field, and directions in which it slides are pinned. That can leave one cell's modulus a fifth too high. The moduli are Voigt's averages, an upper bound. Neighbours are counted within 0.4 Å of the sum of their covalent radii but not across four-membered rings, and their means are over the atoms. The mean bond length averages each kind of bond's median. The formation energy is from the elements' crystals and molecules, whose runs had their own cutoff and k-meshes, with no correction. The electrons' responses are plain r²SCAN's. The spectrum is of independent electrons on a finer mesh, with the empty bands raised by HSE06's shift. Tauc's line is fitted where α is 100,000 to 400,000 per cm. The index is at 1550 nm, from that spectrum alone. The index leaves out the defects' absorption, below the Tauc gap or under 0.25 eV in r²SCAN. A nearly gapless cell's index can be a fifth from the others'.", "check_against_measurements": {"summary": "Against measurements on chalcogenide films and glasses, this method's mean error, and its root-mean-square error in a change, were: density 3% low and 4% (32 cases, and 1 with no value); Young's modulus 14% low and 20% (32 cases); index 7% high and 11% (18 cases); dielectric constant κ 4% high and 24% (8 cases, and 2 with no value); Tauc gap 22% low and 29% (27 cases). Over amorphous materials of all sorts, they were 1% high and 2% for 50 bond lengths, and 1% high and 13% for 53 coordination numbers. Between like materials the Tauc gap did no better than predicting no change. There were too few cases to judge dielectric constant κ. No formation energy or thermal conductivity was compared.", "properties": {"density": {"bar": "met", "least_change_taken_as_resolved": "10%"}, "Young's modulus": {"bar": "missed, with an error in a change of 20%, against a bar of 13% and 44% for predicting no change", "least_change_taken_as_resolved": "22%"}, "refractive index": {"bar": "missed, with an error in a change of 11%, against a bar of 3.5% and 22% for predicting no change", "least_change_taken_as_resolved": "13%"}, "mean bond length": {"bar": "missed, with an error in a change of 2.7% among films, against a bar of 2% and 22% for predicting no change", "least_change_taken_as_resolved": "4%"}, "mean coordination number": {"bar": "missed, with an error in a change of 13% (15% among films), against a bar of 10% and 69% for predicting no change", "least_change_taken_as_resolved": "17%"}}, "failed": {"Tauc gap, between like materials": "an error in a change of 29%, against a bar of 9% and 24% for predicting no change"}}, "atoms_in_the_cell": {"Ge": 43, "Te": 57}, "density_g_per_cm3": 5.483, "youngs_modulus_gpa": 29.23, "mean_coordination": 2.88, "mean_bond_length_angstrom": 2.722, "formation_energy_ev_per_atom": 0.052, "refractive_index": 4.725, "tauc_gap_ev": 0.492, "bulk_modulus_gpa": 21.092, "shear_modulus_gpa": 11.517, "electronic_dielectric_constant": 17.498, "hse06_gap_between_levels_at_gamma_ev": 0.721, "failures": [], "structure_from_the_learned_potential": {"cubic_cell_side_angstrom": 14.444, "positions_angstrom": {"Ge": [[1.612, 4.579, 9.428], [13.806, 12.565, 7.514], [2.987, 1.778, 7.165], [0.462, 12.913, 3.623], [10.611, 9.895, 3.6], [12.32, 9.0, 0.389], [13.362, 8.26, 10.649], [5.603, 13.34, 6.949], [13.463, 9.089, 5.259], [9.439, 7.123, 9.665], [3.65, 13.161, 2.902], [2.624, 9.317, 3.687], [6.935, 0.642, 2.645], [4.079, 10.42, 14.385], [5.745, 1.294, 9.696], [10.434, 13.162, 2.191], [12.305, 0.065, 13.913], [9.136, 5.406, 11.436], [5.59, 11.84, 10.233], [1.165, 7.228, 2.464], [12.525, 0.806, 5.592], [5.133, 9.179, 3.106], [8.5, 4.782, 6.757], [9.977, 9.209, 10.915], [2.662, 7.635, 11.53], [12.922, 11.885, 11.553], [1.641, 5.828, 6.829], [1.449, 1.252, 0.216], [5.722, 4.513, 13.098], [11.987, 5.894, 2.593], [8.737, 2.003, 12.5], [14.421, 1.394, 11.309], [11.784, 4.19, 9.376], [12.125, 2.394, 1.031], [9.063, 13.16, 13.147], [6.217, 10.85, 6.991], [2.143, 10.063, 10.538], [11.742, 3.254, 5.42], [8.846, 3.902, 2.911], [4.257, 4.932, 4.275], [4.441, 5.889, 0.545], [8.066, 12.62, 9.995], [0.43, 10.405, 6.782]], "Te": [[7.633, 0.179, 8.006], [6.501, 3.219, 1.95], [7.732, 6.465, 13.441], [8.914, 11.882, 3.796], [9.917, 8.363, 1.67], [2.484, 4.855, 2.036], [12.622, 14.373, 3.02], [10.259, 4.571, 0.801], [13.691, 6.613, 0.607], [6.902, 9.291, 5.024], [4.569, 0.535, 5.192], [10.964, 8.926, 5.984], [6.416, 8.126, 11.464], [3.914, 11.963, 12.291], [13.949, 3.01, 8.629], [0.196, 9.945, 12.531], [13.397, 3.545, 3.139], [11.763, 6.644, 8.522], [6.32, 10.538, 1.175], [0.598, 14.366, 6.051], [4.517, 5.837, 10.928], [9.992, 2.927, 7.967], [0.454, 13.69, 13.359], [6.016, 6.75, 2.504], [11.296, 7.739, 12.6], [5.154, 14.056, 0.866], [0.546, 6.022, 11.481], [14.199, 6.606, 4.818], [10.777, 0.174, 11.558], [6.809, 0.133, 12.205], [7.48, 3.546, 10.621], [7.489, 6.794, 8.024], [4.826, 9.66, 8.928], [11.369, 13.321, 6.967], [1.882, 0.802, 2.781], [2.121, 11.234, 1.528], [11.459, 11.958, 0.112], [4.876, 3.522, 8.049], [3.934, 13.59, 8.957], [3.749, 7.121, 5.835], [8.126, 10.414, 12.25], [6.592, 3.239, 5.9], [2.954, 7.982, 14.183], [13.176, 10.402, 3.018], [9.463, 5.868, 4.572], [3.849, 1.639, 13.693], [9.115, 0.535, 0.877], [9.656, 1.87, 4.3], [2.509, 2.368, 10.916], [11.36, 4.084, 11.943], [8.572, 10.844, 7.983], [0.903, 8.543, 8.504], [1.922, 3.508, 5.408], [0.294, 13.066, 9.891], [14.3, 3.16, 13.867], [2.631, 11.263, 5.654], [11.702, 10.556, 9.52]]}}, "structure_relaxed_by_dft": {"cubic_cell_side_angstrom": 14.657, "positions_angstrom": {"Ge": [[1.685, 4.638, 9.573], [13.951, 12.703, 7.571], [3.121, 1.792, 7.333], [0.518, 13.207, 3.758], [10.771, 10.056, 3.533], [12.276, 9.098, 0.313], [13.557, 8.346, 10.74], [5.603, 13.541, 7.224], [13.555, 9.214, 5.33], [9.492, 7.158, 9.785], [3.79, 13.217, 2.775], [2.817, 8.882, 4.289], [7.183, 0.681, 2.525], [4.014, 10.606, 14.624], [5.813, 1.327, 9.93], [10.836, 13.465, 2.152], [12.479, 0.26, 13.769], [9.303, 5.395, 11.587], [5.635, 11.964, 10.446], [1.043, 7.621, 2.491], [12.656, 0.848, 5.717], [5.199, 9.243, 3.309], [8.577, 4.811, 6.786], [10.085, 9.244, 11.05], [2.717, 7.759, 11.669], [13.013, 11.947, 11.648], [1.58, 5.858, 7.014], [1.622, 1.257, 0.256], [5.746, 4.573, 13.382], [12.165, 6.081, 2.639], [9.076, 1.766, 12.506], [14.588, 1.891, 11.827], [11.976, 4.268, 9.387], [12.461, 2.474, 1.153], [9.263, 13.177, 13.543], [6.347, 11.063, 7.159], [2.085, 10.255, 10.678], [11.81, 3.372, 5.552], [9.033, 3.967, 2.889], [4.299, 4.958, 4.35], [4.437, 6.112, 0.609], [8.112, 12.783, 10.209], [0.323, 10.519, 6.867]], "Te": [[7.676, 0.131, 8.291], [6.708, 3.247, 1.821], [7.893, 6.477, 13.653], [9.177, 12.141, 3.621], [9.939, 8.514, 1.641], [2.439, 5.238, 2.244], [12.918, 0.12, 3.118], [10.554, 4.64, 0.824], [13.77, 6.81, 0.549], [7.072, 9.577, 5.126], [4.567, 0.41, 5.399], [11.016, 9.091, 5.956], [6.53, 8.176, 11.761], [3.901, 12.089, 12.482], [14.176, 3.31, 8.453], [0.167, 10.013, 12.638], [13.542, 3.746, 3.313], [11.8, 6.733, 8.567], [6.2, 10.74, 1.352], [0.557, 14.58, 6.194], [4.581, 5.909, 11.178], [10.025, 3.031, 8.146], [0.478, 14.192, 13.246], [6.132, 6.89, 2.529], [11.45, 7.757, 12.729], [5.318, 14.306, 0.806], [0.588, 6.1, 11.611], [14.4, 6.77, 4.83], [10.867, 14.304, 11.592], [7.088, 14.644, 12.459], [7.524, 3.531, 11.074], [7.523, 6.767, 8.138], [4.887, 9.844, 9.006], [11.528, 13.424, 6.932], [2.099, 0.753, 2.835], [2.04, 11.704, 1.238], [12.104, 12.384, 0.126], [5.085, 3.483, 8.183], [3.961, 13.834, 9.288], [3.892, 7.084, 6.107], [8.259, 10.469, 12.421], [6.766, 3.098, 5.985], [2.898, 8.18, 14.365], [13.353, 10.516, 3.061], [9.488, 5.968, 4.589], [3.988, 1.623, 13.793], [9.433, 0.603, 0.835], [9.757, 1.946, 4.368], [2.484, 2.463, 11.064], [11.538, 4.003, 11.954], [8.724, 11.082, 8.116], [0.884, 8.695, 8.608], [2.044, 3.554, 5.542], [0.091, 13.195, 9.973], [0.13, 3.333, 14.29], [2.519, 11.269, 5.632], [11.829, 10.574, 9.608]]}}, "run_times": ["melt and quench on a learned NEP in LAMMPS, and an anneal on PET-MAD-S 1.6, 6 runs (100 atoms): 816 to 1,167 s each on 4 vCPUs (Intel Xeon).", "r²SCAN+rVV10 relaxation in VASP, 4 runs (100 atoms): 527 to 2,730 s each on 16 vCPUs (AMD EPYC, Intel Xeon).", "r²SCAN response to a field in VASP, with no result: 60 s on 16 vCPUs (Intel Xeon).", "r²SCAN+rVV10 elastic constants in VASP, 4 runs (100 atoms): 691 to 1,778 s each on 16 vCPUs (AMD EPYC, Intel Xeon).", "HSE06 levels in VASP, 3 runs (100 atoms): 201 to 229 s each on 16 vCPUs (AMD EPYC, Intel Xeon).", "r²SCAN optical spectrum in VASP, 3 runs (100 atoms): 415 to 904 s each on 16 vCPUs (AMD EPYC).", "r²SCAN response to a field in VASP, 2 runs (100 atoms): 3,128 to 3,292 s each on 16 vCPUs (AMD EPYC).", "r²SCAN+rVV10 force constants in VASP, 2 runs (100 atoms): 483 to 620 s each on 16 vCPUs (AMD EPYC)."]}